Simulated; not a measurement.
{"formula": "Ca4Mg3H14", "space_group": "P-62m", "property": "spin–orbit splittings at the band edges", "method": {"name": "r²SCAN with spin–orbit coupling", "program": "dft", "known_error": "In our tests on 11 semiconductors with no atom heavier than tellurium, r²SCAN's split-off energies were typically 5% under the measured ones (in Carrier and Wei, arXiv:cond-mat/0403409), while its gaps are usually too narrow, and its spin splittings have had only one test against measurement (Sakano et al., arXiv:1205.3005)."}, "notes": ["The bands, and so the gap, were made self-consistent with spin–orbit coupling, with no atom moved.", "Coordinates of k are in the reciprocal axes of the conventional cell.", "The remaining notes are on the crystal's structure and ground state.", "The gap in r²SCAN is typically 20 to 30% too narrow, by our tests."], "structure": {"cell": {"a": 6.208, "c": 6.859}, "sites": [["Ca", "2c", "1/3", "2/3", 0], ["Ca", "2e", 0, 0, 0.2334], ["Mg", "3g", 0.4419, 0, 0.5], ["H", "2d", "1/3", "2/3", 0.5], ["H", "3f", 0.7372, 0, 0], ["H", "3g", 0.7691, 0, 0.5], ["H", "6i", 0.3883, 0, 0.2247]], "relaxed_in": "r²SCAN", "starting_structure": "a calculated one from the Materials Project"}, "values": {"r²SCAN_gap_without_the_coupling_eV": 3.61, "r²SCAN_gap_with_the_coupling_eV": 3.61, "valence_top_at": "Γ", "conduction_bottom_at": "near k = (0.37, 0.25, 0.5)", "valence_spin_splitting_meV": 0, "valence_spin_splitting_coefficient_α_eV_Å": "under 0.05", "conduction_spin_splitting_meV": 0}, "ground_state": {"method": "r²SCAN", "program": "dft", "energy_above_hull_meV_per_atom": 1, "magnetic_order": "none"}, "notes_on_the_results": {"notes": ["Without the coupling, neither edge is a threefold level that lies clear of the other bands, so no split-off energy is given.", "Spins at the valence edge: the band's two branches lie within 1 meV of each other. Near Γ they have no splitting that is linear in k, or one with a coefficient under 0.05 eV Å.", "Spins at the conduction edge: the band's two branches lie within 1 meV of each other. The edge is a valley away from the k-points at which time reversal makes them meet, so it has no linear coefficient."]}, "run_times": {"this_property": ["r²SCAN+SOC single point with band energies (21 atoms, 4×4×4 k-mesh, with a search for the band edges over many further k-points): 23 s on 16 vCPUs (AMD EPYC)."]}}